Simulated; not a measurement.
{"formula": "Cs5GeAs3", "space_group": "Pnma", "property": "relaxed structure and formation energy", "method": {"name": "r²SCAN+rVV10", "program": "dft"}, "notes": ["A learned potential took the relaxation's first steps, and DFT finished it. No distortion of lower symmetry was looked for, except any that an order of spins or orbitals brings, so the crystal may be unstable against one.", "The hull is built from a list of measured and predicted phases of these elements, in the same method. Most of those were relaxed by a learned potential and then loosely by DFT, which in a few left the potential's cell as it was.", "A label such as Cs1 counts that element's sites, in the structure's order.", "The formation energy is relative to bcc Cs, diamond Ge and grey As.", "Our list of phases has no other structure of this formula, so none was compared."], "caution": "Some of these results are doubtful; see the notes after them.", "structure": {"cell": {"a": 14.494, "b": 6.025, "c": 15.837}, "sites": [["Cs", "4c", 0.0504, 0.25, 0.1587], ["Cs", "4c", 0.0644, 0.25, 0.4536], ["Cs", "4c", 0.1233, 0.25, 0.6876], ["Cs", "4c", 0.2786, 0.25, 0.2971], ["Cs", "4c", 0.3554, 0.25, 0.5503], ["Ge", "4c", 0.2614, 0.25, 0.9332], ["As", "4c", 0.0999, 0.25, 0.9135], ["As", "4c", 0.3098, 0.25, 0.0752], ["As", "4c", 0.369, 0.25, 0.8198]], "relaxed_in": "r²SCAN+rVV10", "before_relaxation": {"source": "a measured one from the Crystallography Open Database", "space_group": "Pnma", "cell": {"a": 14.615, "b": 6.045, "c": 15.964}, "sites": [["Cs", "4c", 0.0512, 0.25, 0.1552], ["Cs", "4c", 0.0647, 0.25, 0.4503], ["Cs", "4c", 0.1198, 0.25, 0.686], ["Cs", "4c", 0.2789, 0.25, 0.294], ["Cs", "4c", 0.3545, 0.25, 0.5486], ["Ge", "4c", 0.2607, 0.25, 0.9315], ["As", "4c", 0.101, 0.25, 0.9114], ["As", "4c", 0.3103, 0.25, 0.072], ["As", "4c", 0.3662, 0.25, 0.8176]]}}, "values": {"formation_energy_eV_per_atom": -0.603, "energy_above_hull_meV_per_atom": 0, "cohesive_energy_eV_per_atom": 2.51, "band_gap_eV": 0.95, "gap_is_direct": false, "least_direct_gap_eV": 1.12, "density_g_per_cm3": 4.62, "volume_Å3_per_atom": 38.42, "magnetic_order": "none", "dimensions_of_bonding": 3, "is_polar": false, "nearest_neighbours_Å": {"Ge–As": 2.36, "Cs–As": 3.54, "Cs–Cs": 3.73}, "neighbours": {"Cs1": "8 Cs at 3.73 to 4.67 Å and 6 As at 3.89 to 4.12 Å [distorted CsAs₆ trigonal prism]", "Cs2": "5 As (1 at 3.72, 2 at 3.81 and 2 at 4.01 Å), 8 Cs (4 at 3.80 to 3.97 and 4 at 4.49 to 4.67 Å) and 2 Ge at 3.94 Å [1 more As at 4.57 Å]", "Cs3": "5 As (4 at 3.59 to 3.69 and 1 at 4.13 Å), 8 Cs (4 at 3.76 to 4.01 and 4 at 4.62 to 4.63 Å) and 1 Ge at 4.38 Å", "Cs4": "5 As (1 at 3.54, 2 at 3.71 and 2 at 3.95 Å), 2 Ge at 3.75 Å and 5 Cs (2 at 3.76, 2 at 3.97 and 1 at 4.00 Å)", "Cs5": "6 As at 3.59 to 4.27 Å, 5 Cs at 3.73 to 4.35 Å and 2 Ge at 3.92 Å [distorted CsAs₆ trigonal prism]", "Ge": "3 As (2 at 2.36 and 1 at 2.38 Å) [GeAs₃ trigonal plane]", "As1, As2 and As3": "1 Ge at 2.36 to 2.38 Å and 9 Cs at 3.54 to 4.27 Å"}, "lowest_mixture_of_other_formulas": [{"formula": "Cs5As4", "space_group": "C2/m", "share_of_atoms": 0.667, "formation_energy_eV_per_atom": -0.624, "structure_is_by_analogy": true}, {"formula": "CsGe", "space_group": "P-43n", "share_of_atoms": 0.222, "formation_energy_eV_per_atom": -0.342, "structure_is_from": "the Materials Project"}, {"formula": "Cs2As", "space_group": "Pnma", "share_of_atoms": 0.111, "formation_energy_eV_per_atom": -0.535, "structure_is_by_analogy": true}], "energy_above_that_mixture_meV_per_atom": -52}, "measured": ["Measured at an unlisted temperature: a = 14.615 Å, b = 6.045 Å and c = 15.964 Å (Eisenmann et al., Angewandte Chemie, 1990; COD 1008432). The relaxed volume is 1.9% smaller. In the measured cell, the relaxed fractional coordinates put every atom within 0.06 Å of its measured place.", "Measured: volume 39.18 Å³/atom (diffraction)."], "notes_on_the_results": {"notes": ["The relaxed crystal is itself among the listed phases, one from the Materials Project, and the Materials Project or the COD lists a sample in its space group.", "No moments survive from a start with parallel spins.", "The band gap is indirect, from a point near k = (0, 0, 0.33) to a point near k = (0, 0.45, 0). The least direct gap lies at Γ. Here k is in the reciprocal axes of the conventional cell.", "At its size, the gap in r²SCAN+rVV10 is typically 20 to 40% too narrow, by our tests, and can be under half the real one."], "on_the_method": {"known_error": "On compounds with a large volume per atom in our tests, it missed measured formation enthalpies by 0.06 eV per atom and volumes by 1.7% on average. Its competing phases and elements may have used any of our builds. Put on one zero, their energies agreed within 0.13 meV per atom in nine of ten, but about one magnetic run in fifty ended in another state."}}, "run_times": {"relaxation_and_ground_state": ["The learned potential PET-MAD, first guess at the structure, which DFT may not use (36 atoms): 14 s on 4 vCPUs (AMD EPYC).", "r²SCAN+rVV10 single point (36 atoms, 8 k-points, spin-polarised): 26 s on 16 vCPUs (AMD EPYC).", "r²SCAN+rVV10 relaxation, 2 runs (36 atoms): 29 s (36 k-points, 2 steps) and 44 s (12 k-points, 7 steps) on 16 vCPUs (AMD EPYC).", "r²SCAN+rVV10 single point with band energies, 3 runs (36 atoms, 20 k-points): from 31 s (bands at 14 k-points) to 54 s (bands at 46 k-points) on 16 vCPUs, summing to 2.0 min.", "Together these used 59 vCPU-minutes."]}}